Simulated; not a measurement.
{"formula": "ZnInGeAs3", "space_group": "Cm", "property": "point defect", "of": {"defect": "Li on Zn's site"}, "method": {"name": "r²SCAN+rVV10 supercell at one k-point, searched from several starting structures in PBEsol, corrected for its size, and set against HSE06's band edges", "program": "VASP 6.6.1, with our DFT code for the band edges and the permittivity, and pydefect 0.10.1 for the correction", "known_error": "Twenty-four acceptors' levels were 0.26 eV from measured ones on average, and mostly too deep; formation energies were 0.5 eV off for Schottky and Frenkel pairs, nearly all in halides, and a like calculation of neutral oxygen vacancies was 0.8 eV off; those tests had no host whose gap r²SCAN closes."}, "notes": ["Charges from +1 to −1 were calculated, in a supercell of 48 atoms whose images lie 10.0 Å apart. There, at one mean-value k-point, away from Γ, VASP relaxed nine defect structures with PBEsol, and then, with r²SCAN+rVV10, the best at each charge that the defect held. A relaxation stops, often at its first step in the second functional, once it is predicted to gain under 4 meV more in the first or 8 meV in the second, and that gain is counted. One that runs out of steps may have up to 50 meV left. The size correction (after Kumagai and Oba) uses a static permittivity of 14.4 to 15.1 by axis, from our DFT code's perturbation theory with r²SCAN. That functional gives this crystal next to no gap, so the permittivity is a rough one, from a coarse k-mesh that avoids the points of high symmetry."], "caution": "Some of these results are doubtful; see the notes after them.", "values": {"host_band_gap_eV": 0.3, "stable_charges": [0, -1], "transition_levels": [{"charges": "0/-1", "above_valence_band_eV": 0.05, "below_conduction_band_eV": 0.26, "kind": "shallow acceptor"}], "formation_energy_with_fermi_level_at_valence_band_top_eV": {"0": 0.68, "-1": 0.72}, "formation_energy_with_fermi_level_in_mid_gap_eV": 0.57, "growth_for_these_energies": {"favours_the_defect": "most", "chemical_potentials_from_elements_at_0_K_eV": {"Li": -1.09, "Zn": -0.69}, "in_equilibrium_with": ["the phases into which the crystal would decompose, in its place", "solid ZnGeAs₂ from the Materials Project", "solid GeAs₂ from the Materials Project", "solid GeAs from the Materials Project", "solid Li₅GeAs₃ from our own calculations"]}}, "structure": {"cell": {"a": 13.531, "b": 4.082, "c": 5.804, "beta": 115.29}, "sites": [["Zn", "2a", 0, 0, 0], ["In", "2a", 0.3321, 0, 0.3172], ["Ge", "2a", 0.662, 0, 0.6373], ["As", "2a", 0.1545, 0, 0.8793], ["As", "2a", 0.5065, 0, 0.229], ["As", "2a", 0.8328, 0, 0.5982]], "relaxed_in": "r²SCAN+rVV10", "starting_structure": "a calculated one from the Alexandria database"}, "ground_state": {"method": "r²SCAN+rVV10", "program": "our DFT code", "energy_above_hull_meV_per_atom": 26, "magnetic_order": "none"}, "notes_on_the_results": {"notes": ["Aligned by the mean electrostatic potential, HSE06's valence-band top lies 0.17 eV below r²SCAN+rVV10's, and its conduction-band bottom 0.14 eV above r²SCAN+rVV10's, whose gap is 0.00 eV with the supercell's settings. Since its bands meet or nearly do, r²SCAN+rVV10's edges needn't be the same states as HSE06's, so whatever rests on them is rough. Unless it is said below, a deep level stays put while those edges move, so its depth changes by that edge's shift.", "The level (0/−1) is shallow: no deeper state of its hole was found by a search that began in PBEsol, and a hydrogen-like model with a calculated band mass of 0.72 free-electron masses binds it by roughly 0.046 eV.", "At a charge of −1, it has 4 As at 2.39 to 2.45 Å, where Zn had 4 As at 2.42 to 2.47 Å.", "These energies put the crystal 26 meV per atom above its competing phases of other formulas, which is within the functional's error, so it is taken as level with them, which narrows the chemical potentials' range or fixes them.", "With the Fermi level at the valence-band top, the formation energy is 2.13 eV at a charge of +1. By these runs that charge is never stable, and in a larger cell the defect may not keep it.", "With so narrow a gap in r²SCAN the bands are far from parabolic, so the band mass is rough, and so is a shallow level's depth. Only the nearest neighbours are listed, so longer bonds may be left out.", "The remaining notes are on the crystal's structure and ground state.", "The ground state's bands, in r²SCAN+rVV10, touch or overlap only slightly, and that functional can close a real gap."]}, "run_times": {"this_property": ["Our DFT code, r²SCAN single point, 2 runs (6 atoms): 9 s (64 k-points) and 33 s (576 k-points) on 4 vCPUs.", "Our DFT code, r²SCAN single point with band energies, 2 runs (6 atoms, 320 k-points): 16 s (bands at 414 k-points) and 26 s (bands at 1,353 k-points) on 16 vCPUs (AMD EPYC).", "Our DFT code, r²SCAN single point with band energies, 2 runs (6 atoms): 9 s (135 k-points, bands at 4 k-points) and 12 s (320 k-points, bands at 15 k-points) on 4 vCPUs (AMD EPYC).", "Our DFT code, HSE06 single point with band energies, 4 runs (6 atoms, 135 k-points): from 96 s (bands at 4 k-points) to 2.7 min (bands at 6 k-points) on 16 vCPUs (AMD EPYC), summing to 9.1 min.", "Our DFT code, r²SCAN DFPT permittivity and Born charges with their ground state (6 atoms, 72 k-points): 81 s on 16 vCPUs (AMD EPYC).", "Our DFT code, r²SCAN DFPT Γ-point phonons with their ground state (6 atoms, 72 k-points): 6.0 min on 16 vCPUs (AMD EPYC).", "pydefect, finite-size charge corrections, 8 runs: 2 s each on 4 vCPUs (AMD EPYC), summing to 16 s.", "Its runs, timed or not, include those on the perfect crystal, and any on an element, but not those behind its hull of competing phases."]}}